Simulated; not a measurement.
{"material": "amorphous Ho₂O₃ on Ge", "family": "amorphous insulators on silicon, germanium and other cubic channels", "design": {"channel": "Ge", "host": "Ho", "guest": null, "share": 0.3, "nitrogen": 0}, "what": "one periodic stack of amorphous Ho₂O₃ and Ge(001), with two interfaces", "formula": "Ho48Ge88O88", "method": "A stack is periodic, with two abrupt interfaces on Ge(001), and has no native oxide, interlayer, hydrogen or fixed charge. The insulator has just enough extra anions to take the electrons of the faces' cut bonds. The insulator was melted and quenched between the faces by the learned potential PET-MAD, with every mass set to 25 u, under restraints that keep the channel whole, its back bonds free of anions, the anions apart and the film unpolarised. Then r²SCAN relaxed it for up to about eight steps at one k-point, with the channel's inner planes held, and lined up the two sides by the potentials at their atoms. The insulator's edges are medians over 6 cells of the glass alone, which PET-MAD quenched and r²SCAN relaxed. They are from PBE0 with 1/ε∞ of exact exchange, in one snapshot of PET-MAD's zero-point and 300 K vibrations. The channel's edges are HSE06's at r²SCAN's lattice, with the valence edge raised as spin–orbit coupling raises r²SCAN's. The code is our DFT code, but for the channel's lattice and spin–orbit shift and the glass's ε∞, which are VASP's.", "check_against_measurements": {"summary": "This method failed its check, against internal photoemission from one group on 12 channels and photoemission from seven groups on silicon. Between channels, a change in the insulator's conduction edge over the channel's valence edge was 0.68 eV off (root mean square), where 0.5 was allowed and predicting no change gives 0.70. A change of insulator was 0.69 eV off for electrons, against 0.64, and 0.87 for holes, against 0.92. Without silica, both were about twice as far off as predicting no change. Against internal photoemission, the conduction edges of insulators other than silica lay 0.5 eV too low on silicon, on average, and 0.5 eV too high on germanium. Barriers for holes were 0.7 eV too high on average, and Al₂O₃'s and HfO₂'s on silicon 0.9 to 2.3 eV too high. Nine of the alloy channels weren't compared, SiGe among them. The channel's gap, which the barrier for electrons subtracts, is unchecked, as are the density, the permittivity and the bonds.", "properties": {}}, "known_limit": "Where our DFT code holds a lanthanide's 4f shell in the core, it uses pslibrary's PAW files with an added f projector. That projector was set by agreement with VASP, so a repeat in VASP isn't wholly independent.", "caveats": ["The potential feels no long-range field, and it sets where the ions near the interface end up, and so the interface's dipole. Melting eight pairs again in r²SCAN moved their mean barriers by up to 0.7 eV, and the standard errors leave that out.", "A stack has a gap if r²SCAN gives it over 0.3 eV at its one k-point. The others are averaged in, and the mean is unsound if they are the majority.", "The learned potential treated Ho as Y. DFT has Ho with its 4f shell in the core, so the edges leave out any 4f levels.", "By our own rule, a cell is partly crystallised if its cations' strongest Bragg peak is over half a perfect crystal's. Glassy ones have 0.15 to 0.4 of it, and some lie between.", "The hybrid's gaps of these glasses can miss those of real films by about 2 eV either way. Silica's is 9.9 eV against a measured 8.9 (Afanas'ev and Stesmans, 2000)."], "this_stack": {"electron_barrier_ev": 1.949, "hole_barrier_ev": 2.677, "r2scan_gap_at_one_k_point_ev": 0.831}, "mean_of_all_stacks": {"electron_barrier_ev": 2.266, "hole_barrier_ev": 2.36, "percent_with_a_gap": 90.0}, "partly_crystallised": false, "strongest_bragg_peak_of_the_cations": 0.218, "mean_atom_of_the_channel_faces": {"bonds_to_insulator_anions": 2.062, "bonds_to_insulator_cations": 0.0, "bonds_along_the_face": 0.0, "share_with_under_four_bonds": 0.0}, "largest_force_left_ev_angstrom": 0.065, "quench_ps": 14.1, "structure_from_learned_potential": {"lattice_angstrom": [[11.361, 0.0, 0.0], [0.0, 11.361, 0.0], [0.0, 0.0, 32.446]], "sites_fractional": [["Ge", 0.9833, 0.002, 0.4382], ["Ge", 0.291, 0.2641, 0.4399], ["Ge", 0.9923, 0.474, 0.4378], ["Ge", 0.2487, 0.7708, 0.425], ["Ge", 0.4868, 0.965, 0.4418], ["Ge", 0.7712, 0.2643, 0.4523], ["Ge", 0.4832, 0.4994, 0.4409], ["Ge", 0.8111, 0.7689, 0.4478], ["Ge", 0.1311, 0.36, 0.3958], ["Ge", 0.3948, 0.1219, 0.3954], ["Ge", 0.1124, 0.8934, 0.3894], ["Ge", 0.3718, 0.622, 0.3909], ["Ge", 0.6358, 0.3794, 0.4012], ["Ge", 0.8672, 0.1387, 0.3965], ["Ge", 0.6355, 0.8544, 0.4009], ["Ge", 0.8937, 0.6302, 0.3957], ["Ge", 0.9994, 0.2471, 0.3507], ["Ge", 0.2553, 0.0095, 0.3506], ["Ge", 0.004, 0.7531, 0.3482], ["Ge", 0.2448, 0.4951, 0.3504], ["Ge", 0.5119, 0.2579, 0.3524], ["Ge", 0.747, 0.9984, 0.3543], ["Ge", 0.5034, 0.7481, 0.3511], ["Ge", 0.7518, 0.5065, 0.3538], ["Ge", 0.125, 0.125, 0.3064], ["Ge", 0.375, 0.375, 0.3064], ["Ge", 0.125, 0.625, 0.3064], ["Ge", 0.375, 0.875, 0.3064], ["Ge", 0.625, 0.125, 0.3064], ["Ge", 0.875, 0.375, 0.3064], ["Ge", 0.625, 0.625, 0.3064], ["Ge", 0.875, 0.875, 0.3064], ["Ge", 0.0, 0.0, 0.2626], ["Ge", 0.25, 0.25, 0.2626], ["Ge", 0.0, 0.5, 0.2626], ["Ge", 0.25, 0.75, 0.2626], ["Ge", 0.5, 0.0, 0.2626], ["Ge", 0.75, 0.25, 0.2626], ["Ge", 0.5, 0.5, 0.2626], ["Ge", 0.75, 0.75, 0.2626], ["Ge", 0.125, 0.375, 0.2188], ["Ge", 0.375, 0.125, 0.2188], ["Ge", 0.125, 0.875, 0.2188], ["Ge", 0.375, 0.625, 0.2188], ["Ge", 0.625, 0.375, 0.2188], ["Ge", 0.875, 0.125, 0.2188], ["Ge", 0.625, 0.875, 0.2188], ["Ge", 0.875, 0.625, 0.2188], ["Ge", 0.0, 0.25, 0.1751], ["Ge", 0.25, 0.0, 0.1751], ["Ge", 0.0, 0.75, 0.1751], ["Ge", 0.25, 0.5, 0.1751], ["Ge", 0.5, 0.25, 0.1751], ["Ge", 0.75, 0.0, 0.1751], ["Ge", 0.5, 0.75, 0.1751], ["Ge", 0.75, 0.5, 0.1751], ["Ge", 0.125, 0.125, 0.1313], ["Ge", 0.375, 0.375, 0.1313], ["Ge", 0.125, 0.625, 0.1313], ["Ge", 0.375, 0.875, 0.1313], ["Ge", 0.625, 0.125, 0.1313], ["Ge", 0.875, 0.375, 0.1313], ["Ge", 0.625, 0.625, 0.1313], ["Ge", 0.875, 0.875, 0.1313], ["Ge", 0.9988, 0.0018, 0.0895], ["Ge", 0.2501, 0.2467, 0.0863], ["Ge", 0.0029, 0.4953, 0.0842], ["Ge", 0.2521, 0.7456, 0.0859], ["Ge", 0.502, 0.0006, 0.0876], ["Ge", 0.751, 0.2503, 0.0837], ["Ge", 0.4997, 0.5001, 0.0847], ["Ge", 0.7566, 0.7454, 0.0895], ["Ge", 0.1255, 0.3632, 0.0386], ["Ge", 0.3701, 0.1135, 0.0432], ["Ge", 0.1195, 0.8745, 0.048], ["Ge", 0.3756, 0.6252, 0.0378], ["Ge", 0.6216, 0.3747, 0.0382], ["Ge", 0.8886, 0.1252, 0.0421], ["Ge", 0.6434, 0.8825, 0.0488], ["Ge", 0.8713, 0.622, 0.0429], ["Ge", 0.0324, 0.2084, 0.9922], ["Ge", 0.2346, 0.9904, 0.0002], ["Ge", 0.9813, 0.7707, 0.0037], ["Ge", 0.268, 0.4679, 0.9939], ["Ge", 0.4723, 0.255, 0.9989], ["Ge", 0.7816, 0.9827, 0.0003], ["Ge", 0.5299, 0.7582, 0.0047], ["Ge", 0.7288, 0.5256, 0.9962], ["O", 0.3065, 0.2495, 0.7791], ["O", 0.368, 0.3556, 0.9738], ["Ho", 0.4811, 0.748, 0.7719], ["Ho", 0.3347, 0.8886, 0.8542], ["O", 0.2496, 0.5834, 0.6348], ["O", 0.0622, 0.4869, 0.4869], ["O", 0.751, 0.4884, 0.5439], ["O", 0.8527, 0.2087, 0.4977], ["Ho", 0.6892, 0.6745, 0.5376], ["O", 0.6042, 0.5381, 0.884], ["O", 0.1046, 0.7719, 0.6637], ["Ho", 0.9609, 0.7952, 0.899], ["O", 0.1591, 0.7967, 0.8797], ["O", 0.2237, 0.8406, 0.5404], ["O", 0.3834, 0.3283, 0.5574], ["O", 0.5888, 0.9693, 0.6322], ["O", 0.7784, 0.7286, 0.8931], ["O", 0.8706, 0.0414, 0.6101], ["O", 0.6218, 0.6412, 0.9811], ["Ho", 0.2493, 0.619, 0.7007], ["Ho", 0.7483, 0.8532, 0.8361], ["O", 0.4015, 0.7122, 0.8993], ["Ho", 0.051, 0.5989, 0.6249], ["O", 0.117, 0.7786, 0.7648], ["Ho", 0.4775, 0.3969, 0.6726], ["O", 0.0043, 0.2495, 0.6739], ["O", 0.3281, 0.2791, 0.6545], ["Ho", 0.9552, 0.1273, 0.7264], ["O", 0.6989, 0.9957, 0.7907], ["O", 0.855, 0.7035, 0.4961], ["O", 0.7938, 0.4862, 0.9509], ["O", 0.4431, 0.3581, 0.8561], ["Ho", 0.7031, 0.1244, 0.6268], ["Ho", 0.9809, 0.7503, 0.7158], ["O", 0.6291, 0.4529, 0.7209], ["O", 0.5523, 0.5404, 0.6321], ["O", 0.0144, 0.7637, 0.5841], ["O", 0.8977, 0.9742, 0.8717], ["O", 0.5355, 0.8511, 0.9607], ["O", 0.0445, 0.5238, 0.5626], ["O", 0.9207, 0.9291, 0.7439], ["O", 0.3597, 0.8662, 0.4537], ["O", 0.1919, 0.9873, 0.8191], ["O", 0.8663, 0.5142, 0.644], ["Ho", 0.9982, 0.1867, 0.6101], ["Ho", 0.2548, 0.9237, 0.7538], ["O", 0.8606, 0.4044, 0.4587], ["O", 0.3602, 0.4762, 0.7204], ["Ho", 0.0056, 0.9465, 0.8066], ["O", 0.353, 0.7729, 0.721], ["O", 0.5834, 0.8816, 0.8714], ["Ho", 0.2942, 0.1908, 0.7133], ["O", 0.648, 0.2968, 0.6512], ["Ho", 0.5609, 0.0182, 0.9211], ["Ho", 0.3671, 0.2416, 0.9014], ["Ho", 0.8413, 0.1393, 0.9035], ["O", 0.7343, 0.049, 0.954], ["Ho", 0.4575, 0.8843, 0.6743], ["Ho", 0.2367, 0.7182, 0.9345], ["O", 0.2812, 0.1945, 0.489], ["Ho", 0.8426, 0.8497, 0.6049], ["O", 0.5963, 0.7819, 0.7065], ["Ho", 0.0613, 0.6795, 0.5228], ["O", 0.6516, 0.1457, 0.876], ["O", 0.9728, 0.1405, 0.7989], ["O", 0.8388, 0.6064, 0.7246], ["O", 0.8286, 0.8088, 0.6726], ["Ho", 0.7022, 0.5642, 0.771], ["Ho", 0.525, 0.9344, 0.5702], ["Ho", 0.366, 0.7214, 0.5057], ["Ho", 0.1281, 0.6747, 0.8271], ["O", 0.372, 0.8186, 0.6192], ["O", 0.9974, 0.5883, 0.8807], ["Ho", 0.1637, 0.1937, 0.816], ["O", 0.6234, 0.1215, 0.5609], ["O", 0.5093, 0.559, 0.7943], ["Ho", 0.7115, 0.654, 0.6704], ["Ho", 0.7341, 0.9167, 0.7284], ["O", 0.1295, 0.2814, 0.5672], ["Ho", 0.5927, 0.7156, 0.913], ["O", 0.1483, 0.1069, 0.9781], ["O", 0.0689, 0.5566, 0.6984], ["O", 0.3756, 0.3896, 0.4629], ["O", 0.8319, 0.3151, 0.876], ["O", 0.945, 0.7774, 0.8294], ["O", 0.9671, 0.237, 0.9454], ["Ho", 0.8152, 0.5354, 0.8863], ["Ho", 0.7366, 0.0517, 0.5122], ["O", 0.2898, 0.5891, 0.5445], ["Ho", 0.4041, 0.6302, 0.5998], ["O", 0.8547, 0.922, 0.4591], ["O", 0.5044, 0.7422, 0.5516], ["Ho", 0.2066, 0.0275, 0.5246], ["O", 0.2793, 0.8934, 0.9619], ["O", 0.7191, 0.8842, 0.5494], ["O", 0.858, 0.304, 0.7433], ["O", 0.637, 0.2025, 0.4744], ["O", 0.5342, 0.9936, 0.4931], ["O", 0.1517, 0.048, 0.5939], ["Ho", 0.4137, 0.5635, 0.8544], ["Ho", 0.6371, 0.3452, 0.8569], ["Ho", 0.4818, 0.2022, 0.5192], ["O", 0.1411, 0.0857, 0.7395], ["O", 0.7709, 0.4693, 0.8216], ["O", 0.4816, 0.2535, 0.721], ["O", 0.2143, 0.519, 0.9466], ["O", 0.7352, 0.685, 0.6023], ["O", 0.3291, 0.7245, 0.8161], ["Ho", 0.9093, 0.388, 0.5308], ["O", 0.4286, 0.9345, 0.7929], ["Ho", 0.5506, 0.0791, 0.8181], ["O", 0.8805, 0.8733, 0.9787], ["Ho", 0.9309, 0.4319, 0.6992], ["Ho", 0.1806, 0.8614, 0.6089], ["Ho", 0.7264, 0.435, 0.6075], ["Ho", 0.4448, 0.3784, 0.773], ["Ho", 0.8924, 0.3148, 0.8105], ["O", 0.0653, 0.0236, 0.4821], ["O", 0.3529, 0.0158, 0.7023], ["O", 0.063, 0.3683, 0.8224], ["O", 0.8522, 0.295, 0.5885], ["Ho", 0.1057, 0.4229, 0.8866], ["O", 0.1941, 0.2487, 0.881], ["O", 0.6102, 0.2647, 0.795], ["O", 0.4139, 0.0674, 0.8757], ["Ho", 0.6717, 0.257, 0.7251], ["O", 0.1889, 0.7012, 0.4688], ["O", 0.7547, 0.0931, 0.6996], ["O", 0.3806, 0.0705, 0.5573], ["Ho", 0.2905, 0.2051, 0.5973], ["O", 0.2287, 0.5317, 0.8568], ["O", 0.6778, 0.7511, 0.7857], ["O", 0.4975, 0.1806, 0.9523], ["O", 0.0508, 0.7286, 0.9581], ["Ho", 0.225, 0.4148, 0.5305], ["O", 0.5154, 0.5995, 0.4809]]}, "structure_after_r2scan": {"lattice_angstrom": [[11.361, 0.0, 0.0], [0.0, 11.361, 0.0], [0.0, 0.0, 32.446]], "sites_fractional": [["Ge", 0.9796, 0.9971, 0.4397], ["Ge", 0.283, 0.2628, 0.4399], ["Ge", 0.9896, 0.4779, 0.4401], ["Ge", 0.2476, 0.7701, 0.4253], ["Ge", 0.4828, 0.9656, 0.4413], ["Ge", 0.7677, 0.2641, 0.4532], ["Ge", 0.4771, 0.4959, 0.4395], ["Ge", 0.7886, 0.776, 0.441], ["Ge", 0.1256, 0.3636, 0.3967], ["Ge", 0.3905, 0.1235, 0.3962], ["Ge", 0.1097, 0.8914, 0.3903], ["Ge", 0.3695, 0.6235, 0.3904], ["Ge", 0.6344, 0.3791, 0.4022], ["Ge", 0.8677, 0.139, 0.3985], ["Ge", 0.6271, 0.8625, 0.3975], ["Ge", 0.8906, 0.6325, 0.3963], ["Ge", 0.9983, 0.2465, 0.3508], ["Ge", 0.2535, 0.008, 0.3508], ["Ge", 0.0032, 0.751, 0.3481], ["Ge", 0.2434, 0.4946, 0.3501], ["Ge", 0.5112, 0.2572, 0.3525], ["Ge", 0.7487, 0.0013, 0.3534], ["Ge", 0.5014, 0.7478, 0.3498], ["Ge", 0.7513, 0.5051, 0.3535], ["Ge", 0.125, 0.125, 0.3064], ["Ge", 0.375, 0.375, 0.3064], ["Ge", 0.125, 0.625, 0.3064], ["Ge", 0.375, 0.875, 0.3064], ["Ge", 0.625, 0.125, 0.3064], ["Ge", 0.875, 0.375, 0.3064], ["Ge", 0.625, 0.625, 0.3064], ["Ge", 0.875, 0.875, 0.3064], ["Ge", 0.0, 0.0, 0.2626], ["Ge", 0.25, 0.25, 0.2626], ["Ge", 0.0, 0.5, 0.2626], ["Ge", 0.25, 0.75, 0.2626], ["Ge", 0.5, 0.0, 0.2626], ["Ge", 0.75, 0.25, 0.2626], ["Ge", 0.5, 0.5, 0.2626], ["Ge", 0.75, 0.75, 0.2626], ["Ge", 0.125, 0.375, 0.2188], ["Ge", 0.375, 0.125, 0.2188], ["Ge", 0.125, 0.875, 0.2188], ["Ge", 0.375, 0.625, 0.2188], ["Ge", 0.625, 0.375, 0.2188], ["Ge", 0.875, 0.125, 0.2188], ["Ge", 0.625, 0.875, 0.2188], ["Ge", 0.875, 0.625, 0.2188], ["Ge", 0.0, 0.25, 0.1751], ["Ge", 0.25, 0.0, 0.1751], ["Ge", 0.0, 0.75, 0.1751], ["Ge", 0.25, 0.5, 0.1751], ["Ge", 0.5, 0.25, 0.1751], ["Ge", 0.75, 0.0, 0.1751], ["Ge", 0.5, 0.75, 0.1751], ["Ge", 0.75, 0.5, 0.1751], ["Ge", 0.125, 0.125, 0.1313], ["Ge", 0.375, 0.375, 0.1313], ["Ge", 0.125, 0.625, 0.1313], ["Ge", 0.375, 0.875, 0.1313], ["Ge", 0.625, 0.125, 0.1313], ["Ge", 0.875, 0.375, 0.1313], ["Ge", 0.625, 0.625, 0.1313], ["Ge", 0.875, 0.875, 0.1313], ["Ge", 0.9974, 0.0022, 0.0896], ["Ge", 0.2469, 0.249, 0.0859], ["Ge", 0.001, 0.4966, 0.0841], ["Ge", 0.2506, 0.7465, 0.0858], ["Ge", 0.5003, 0.0024, 0.0878], ["Ge", 0.7481, 0.2527, 0.0839], ["Ge", 0.4981, 0.5013, 0.0841], ["Ge", 0.7549, 0.7476, 0.0891], ["Ge", 0.121, 0.3653, 0.0369], ["Ge", 0.3668, 0.1148, 0.0431], ["Ge", 0.1175, 0.8753, 0.0473], ["Ge", 0.3735, 0.6271, 0.0364], ["Ge", 0.6188, 0.3762, 0.0367], ["Ge", 0.8822, 0.124, 0.0426], ["Ge", 0.6392, 0.8835, 0.048], ["Ge", 0.8704, 0.6244, 0.0418], ["Ge", 0.0243, 0.206, 0.9924], ["Ge", 0.2308, 0.9937, 0.9999], ["Ge", 0.9791, 0.7736, 0.0023], ["Ge", 0.2637, 0.4721, 0.9919], ["Ge", 0.4652, 0.2567, 0.9981], ["Ge", 0.7762, 0.9829, 0.9994], ["Ge", 0.5296, 0.7577, 0.0035], ["Ge", 0.7269, 0.5284, 0.9953], ["O", 0.2858, 0.2701, 0.7748], ["O", 0.3612, 0.3567, 0.9726], ["Ho", 0.474, 0.755, 0.7712], ["Ho", 0.3244, 0.8947, 0.852], ["O", 0.2314, 0.6248, 0.6327], ["O", 0.0603, 0.4877, 0.4894], ["O", 0.7494, 0.4926, 0.5462], ["O", 0.8449, 0.2104, 0.4999], ["Ho", 0.6799, 0.6754, 0.5394], ["O", 0.5991, 0.5405, 0.8829], ["O", 0.0923, 0.7869, 0.6683], ["Ho", 0.9578, 0.788, 0.8961], ["O", 0.1567, 0.7986, 0.8783], ["O", 0.2238, 0.827, 0.5437], ["O", 0.3789, 0.317, 0.557], ["O", 0.5836, 0.9775, 0.633], ["O", 0.7742, 0.7265, 0.8899], ["O", 0.8662, 0.0448, 0.611], ["O", 0.6212, 0.6435, 0.9788], ["Ho", 0.2335, 0.6351, 0.7023], ["Ho", 0.7439, 0.8501, 0.8348], ["O", 0.3984, 0.7147, 0.8977], ["Ho", 0.0343, 0.6017, 0.6261], ["O", 0.1284, 0.7523, 0.7579], ["Ho", 0.4678, 0.3993, 0.6714], ["O", 0.9915, 0.252, 0.6738], ["O", 0.3196, 0.2811, 0.6528], ["Ho", 0.9464, 0.1321, 0.7263], ["O", 0.6958, 0.9942, 0.7906], ["O", 0.7918, 0.7035, 0.4877], ["O", 0.7923, 0.4908, 0.9497], ["O", 0.4348, 0.3627, 0.8579], ["Ho", 0.699, 0.1272, 0.6264], ["Ho", 0.971, 0.7507, 0.7177], ["O", 0.6102, 0.4491, 0.7228], ["O", 0.5405, 0.5409, 0.6297], ["O", 0.0135, 0.7607, 0.5859], ["O", 0.8898, 0.9751, 0.8702], ["O", 0.5309, 0.8502, 0.9593], ["O", 0.0443, 0.5136, 0.5669], ["O", 0.9182, 0.9299, 0.7457], ["O", 0.3599, 0.864, 0.4546], ["O", 0.181, 0.9871, 0.8163], ["O", 0.85, 0.5156, 0.6452], ["Ho", 0.9923, 0.1882, 0.6106], ["Ho", 0.2441, 0.926, 0.7512], ["O", 0.8598, 0.4047, 0.4601], ["O", 0.3512, 0.4885, 0.7163], ["Ho", 0.9925, 0.9608, 0.8094], ["O", 0.351, 0.7809, 0.7196], ["O", 0.5828, 0.8863, 0.8702], ["Ho", 0.2836, 0.1953, 0.7116], ["O", 0.6407, 0.2977, 0.6521], ["Ho", 0.5518, 0.0178, 0.9208], ["Ho", 0.36, 0.2412, 0.9006], ["Ho", 0.8293, 0.1387, 0.9029], ["O", 0.7256, 0.0463, 0.9529], ["Ho", 0.455, 0.8925, 0.6749], ["Ho", 0.2355, 0.726, 0.9333], ["O", 0.2682, 0.198, 0.4898], ["Ho", 0.8425, 0.8531, 0.605], ["O", 0.5932, 0.7895, 0.7067], ["Ho", 0.1006, 0.6669, 0.5298], ["O", 0.6415, 0.1476, 0.8761], ["O", 0.9661, 0.1492, 0.7975], ["O", 0.8273, 0.6055, 0.7243], ["O", 0.8246, 0.8117, 0.673], ["Ho", 0.6894, 0.5639, 0.7703], ["Ho", 0.5224, 0.9332, 0.5718], ["Ho", 0.3723, 0.7121, 0.5033], ["Ho", 0.129, 0.6819, 0.8237], ["O", 0.3778, 0.8275, 0.6192], ["O", 0.9895, 0.5906, 0.8791], ["Ho", 0.1552, 0.204, 0.8139], ["O", 0.6167, 0.12, 0.5609], ["O", 0.4985, 0.5632, 0.7931], ["Ho", 0.707, 0.6616, 0.6699], ["Ho", 0.7321, 0.9201, 0.7282], ["O", 0.1304, 0.2724, 0.5685], ["Ho", 0.5891, 0.7181, 0.9113], ["O", 0.1444, 0.1104, 0.9781], ["O", 0.0571, 0.5581, 0.695], ["O", 0.3687, 0.3881, 0.4616], ["O", 0.8199, 0.3145, 0.8747], ["O", 0.9474, 0.7814, 0.8265], ["O", 0.952, 0.224, 0.9462], ["Ho", 0.8063, 0.5327, 0.885], ["Ho", 0.7296, 0.0511, 0.5118], ["O", 0.2824, 0.5831, 0.5427], ["Ho", 0.3949, 0.6389, 0.5996], ["O", 0.8441, 0.9222, 0.457], ["O", 0.4974, 0.7413, 0.5516], ["Ho", 0.2009, 0.0126, 0.5276], ["O", 0.2763, 0.8991, 0.9607], ["O", 0.7142, 0.888, 0.5518], ["O", 0.8456, 0.3061, 0.7434], ["O", 0.6317, 0.2017, 0.4748], ["O", 0.5352, 0.9928, 0.4921], ["O", 0.1494, 0.0388, 0.5941], ["Ho", 0.4096, 0.5667, 0.8534], ["Ho", 0.626, 0.3445, 0.8548], ["Ho", 0.4766, 0.1925, 0.5185], ["O", 0.1322, 0.0893, 0.738], ["O", 0.7582, 0.4686, 0.8203], ["O", 0.4681, 0.2569, 0.7196], ["O", 0.2135, 0.5258, 0.9442], ["O", 0.7325, 0.6935, 0.6039], ["O", 0.3248, 0.7316, 0.8152], ["Ho", 0.9033, 0.3922, 0.5322], ["O", 0.4199, 0.9403, 0.7915], ["Ho", 0.5485, 0.0756, 0.819], ["O", 0.8752, 0.8743, 0.9784], ["Ho", 0.9193, 0.434, 0.6991], ["Ho", 0.1799, 0.8524, 0.6136], ["Ho", 0.7176, 0.4341, 0.6083], ["Ho", 0.4336, 0.3875, 0.7689], ["Ho", 0.8831, 0.3188, 0.8102], ["O", 0.0589, 0.0089, 0.485], ["O", 0.3405, 0.0193, 0.7007], ["O", 0.0528, 0.3721, 0.8217], ["O", 0.847, 0.2966, 0.5894], ["Ho", 0.1058, 0.4328, 0.8835], ["O", 0.1892, 0.2554, 0.8784], ["O", 0.5944, 0.2604, 0.7943], ["O", 0.4067, 0.0685, 0.8747], ["Ho", 0.6592, 0.257, 0.7251], ["O", 0.1939, 0.6982, 0.4696], ["O", 0.7483, 0.0944, 0.7003], ["O", 0.3762, 0.0619, 0.5554], ["Ho", 0.2869, 0.195, 0.5971], ["O", 0.2243, 0.536, 0.8519], ["O", 0.6686, 0.749, 0.7861], ["O", 0.4872, 0.1788, 0.9518], ["O", 0.0488, 0.735, 0.9561], ["Ho", 0.2238, 0.3974, 0.5298], ["O", 0.5087, 0.5896, 0.4815]]}, "definitions": "The barrier for holes is the channel's valence edge less the insulator's, and that for electrons is the insulator's conduction edge less the channel's. By our own rule, the glass's valence edge passes over one filled level for every 20 anions, which in oxides usually puts it 0.2 to 0.7 eV under the highest, and with nitrogen can put it further. Its conduction edge passes over up to as many empty levels that are spread over fewer than ten atoms.", "run_times": ["r²SCAN and HSE06 on the channel's crystal in our DFT code (8 atoms): 44 s on 16 vCPUs (Intel Xeon).", "melt, quench and vibrations of the glass with PET-MAD, 6 runs (95 atoms): 888 to 1,069 s each on 4 vCPUs (Intel Xeon).", "r²SCAN relaxation of the glass in our DFT code, 6 runs (95 atoms): 86 to 418 s each on 16 vCPUs (AMD EPYC).", "levels of the glass in our DFT code, once with HSE06 and twice with dielectric-dependent PBE0, 6 runs (95 atoms): 182 to 625 s each on 16 vCPUs (AMD EPYC, Intel Xeon).", "melt and quench of the insulator on the channel with PET-MAD, 10 runs (224 atoms): 903 to 1,505 s each on 16 vCPUs (AMD EPYC, Intel Xeon).", "r²SCAN relaxation of the stack in our DFT code, 10 runs (224 atoms): 329 to 1,108 s each on 16 vCPUs (AMD EPYC, Intel Xeon)."]}